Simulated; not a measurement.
{"formula": "Ag3BS4", "space_group": "Pmn2_1", "property": "plasma frequency and Fermi velocity", "method": {"name": "r²SCAN", "program": "The DFT code and BoltzTraP2 26.3.1", "known_error": "In our tests on 28 metals, its plasma frequencies missed the measured ones by 13% in the median and were mostly too high, most of all in the magnets Fe and FeSn, at 1.7 and 2.6 times the measured."}, "notes": ["BoltzTraP2 interpolated the bands from 305 irreducible k-points. The sums over the Fermi surface are at 300 K, without spin–orbit coupling. The plasma frequency is Drude's, unscreened. All electrons are taken to have one mean free path λ, which isn't calculated. Correlations that make electrons heavier are left out."], "structure": {"cell": {"a": 7.259, "b": 6.375, "c": 6.624}, "sites": [["Ag", "2a", 0, 0.0987, 0], ["Ag", "4b", 0.2292, 0.6881, 0.0064], ["B", "2a", 0, 0.8204, 0.4665], ["S", "2a", 0, 0.1046, 0.3738], ["S", "2a", 0, 0.8059, 0.7534], ["S", "4b", 0.2214, 0.684, 0.3771]], "relaxed_in": "r²SCAN", "starting_structure": "a calculated one from the Alexandria database"}, "values": {"plasma_frequency_eV": 2.72, "rms_fermi_velocity_1e5_m_per_s": 2.78, "resistivity_times_mean_free_path_1e-16_ohm_m2": 19.4, "lowest_plasma_frequency_eV": 1.77, "highest_plasma_frequency_eV": 3.95, "resistivity_times_mean_free_path_along_best_axis_1e-16_ohm_m2": 9.59, "resistivity_times_mean_free_path_along_worst_axis_1e-16_ohm_m2": 41.9}, "ground_state": {"method": "r²SCAN", "program": "dft", "energy_above_hull_meV_per_atom": 96, "magnetic_order": "none"}, "notes_on_the_results": {"notes": ["The plasma frequency is 3.95 eV along c, 1.87 along b and 1.77 along a, with a root mean square of 2.72. On their own k-mesh, these sums have 0.70 states per eV and atom at the Fermi level.", "The resistivity times λ is 9.59 × 10⁻¹⁶ Ω m² along c, 38.2 along b and 41.9 along a, with a harmonic mean of 19.4."]}, "run_times": {"this_property": ["r²SCAN single point with band energies, 5 runs (16 atoms, 150 k-points): from 18 s (bands at 54 k-points) to 41 s (bands at 320 k-points) on 16 vCPUs (AMD EPYC), summing to 2.5 min.", "BoltzTraP2, band interpolation and Boltzmann transport, 3 runs (16 atoms, 6 bands): from 2 s (54 irreducible k-points) to 3 s (305 irreducible k-points) on 4 vCPUs (Intel Xeon), summing to 7 s.", "Together these used 40 vCPU-minutes."]}}